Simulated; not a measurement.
{"formula": "SiC", "space_group": "P6_3mc", "property": "second-order optical susceptibility", "method": {"name": "r²SCAN perturbation theory to third order, for the electrons at low frequency with the ions held", "program": "The DFT code, with our own scripts for the figures over directions", "known_error": "In our tests on 17 crystals with gaps over 1.5 eV in r²SCAN, a main entry was typically 15% from the one measured with infrared light and at worst 3 times it, in NaNO₂, and small entries were far rougher."}, "notes": ["The response has local fields but no excitons, and keeps r²SCAN's own gap, which is about 2.7 eV on its k-mesh, though a mesh can miss the band edges.", "d is half of χ⁽²⁾, in Voigt's notation with x along a and z along c. Symmetry, and Kleinman's at low frequency, gives the entries that aren't listed, and all change sign in the inverted crystal.", "A powder's d is Kurtz and Perry's root mean square over orientations, which ignores phase matching. The largest d is a size, without its sign.", "Miller's ratio is the powder's d over the cube of the mean linear susceptibility.", "The remaining notes are on the crystal's structure and ground state.", "The gap in r²SCAN is typically 20 to 30% too narrow, by our tests."], "caution": "The crystal's structure or ground state is in some doubt; see the notes after the results.", "values": {"powder_d_pm_per_V": 5.98, "largest_d_with_pump_and_harmonic_polarised_alike_pm_per_V": 10.0, "light_polarised_for_that_d": "along c", "d_pm_per_V": {"d33": 10.0, "d31": -5.76}, "refractive_indices_for_light_polarised": {"across c": 2.557, "along c": 2.599}, "miller_ratio_pm_per_V": 0.034}, "measured": ["Measured on SiC (phase not stated): refractive index 2.648 (at 589 nm, in the basal plane).", "Measured on SiC (moissanite, P63mc): refractive index 2.654 (single crystal, at 755 nm, along c).", "Measured on SiC (6H, P63mc): refractive index 2.648 (at 589.5 nm, in the basal plane, 300 K).", "Measured on SiC (hexagonal moissanite, P63mc): refractive index 2.691 (single crystal, at 589 nm, along c).", "Measured on SiC (phase not stated): refractive index 2.583 (single crystal, at 1064.2 nm, in the basal plane).", "Measured on SiC (α, P63mc): refractive index 2.697 (along c, 298 K)."], "structure": {"cell": {"a": 3.078, "c": 40.289}, "sites": [["Si", "2a", 0, 0, 0], ["Si", "2a", 0, 0, 0.125], ["Si", "2a", 0, 0, 0.2501], ["Si", "2b", "1/3", "2/3", 0.0625], ["Si", "2b", "1/3", "2/3", 0.3125], ["Si", "2b", "1/3", "2/3", 0.4376], ["Si", "2b", "1/3", "2/3", 0.6876], ["Si", "2b", "1/3", "2/3", 0.8751], ["C", "2a", 0, 0, 0.0469], ["C", "2a", 0, 0, 0.1719], ["C", "2a", 0, 0, 0.297], ["C", "2b", "1/3", "2/3", 0.1095], ["C", "2b", "1/3", "2/3", 0.3594], ["C", "2b", "1/3", "2/3", 0.4844], ["C", "2b", "1/3", "2/3", 0.7346], ["C", "2b", "1/3", "2/3", 0.9221]], "relaxed_in": "r²SCAN", "starting_structure": "a calculated one from the Materials Project"}, "ground_state": {"method": "r²SCAN", "program": "dft", "energy_above_hull_meV_per_atom": 0, "magnetic_order": "none"}, "notes_on_the_results": {"notes": ["The remaining notes are on the crystal's structure and ground state.", "One structure of this formula that might lie lower, SiC (a second form in space group R3m, with 98 atoms in its primitive cell), went uncalculated, so the energy above the hull may be too low."]}, "run_times": {"this_property": ["r²SCAN DFPT Raman tensors and χ⁽²⁾ with their ground state (32 atoms, 25 k-points, 169-point k-mesh for the density and further k-points of its own for the field's response): 2.5 min on 16 vCPUs (AMD EPYC)."]}}